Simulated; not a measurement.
{"formula": "FrBH4", "space_group": "F-43m", "property": "refractive index and optical absorption", "method": {"name": "r²SCAN by independent particles, moved to HSE06's gap, without excitons, local fields, phonons or spin–orbit coupling", "program": "dft", "known_error": "In our tests on 54 crystals with direct gaps over 1.2 eV, it missed the refractive index measured below the gap by 3% on average, while Abbe numbers were about a quarter too high, and absorption near the edge was often only half the measured."}, "notes": ["The onsets share the error of HSE06's gap. In our tests on 19 crystals other than halides to which it gave over 6 eV, HSE06 missed the measured gap, mostly an edge of absorption, by 0.65 eV on average, and was usually too narrow.", "The remaining notes are on the crystal's structure and ground state.", "Nearly all the compounds of Fr from which the hull is built are copies of like elements' compounds, so a missing competing phase is likelier than usual.", "The gap in r²SCAN is typically 20 to 30% too narrow, by our tests.", "With spin–orbit coupling a gap in r²SCAN is usually too narrow, so it needn't be nearer the real one than the gap without."], "caution": "Some of these results are doubtful; see the notes after them.", "structure": {"cell": {"a": 7.502}, "sites": [["Fr", "4a", 0, 0, 0], ["B", "4b", 0.5, 0.5, 0.5], ["H", "16e", 0.4056, 0.4056, 0.4056]], "relaxed_in": "r²SCAN", "starting_structure": "a guess, made by putting other elements into another crystal's structure, with its cell estimated from like compounds, by learned potentials and a fit to DFT's volumes"}, "values": {"refractive_index_at_long_wavelengths": 1.55, "electronic_permittivity": 2.39, "refractive_index_at_589_nm": 1.56, "abbe_number": 50, "onset_of_direct_absorption_at_1_per_μm_eV": 6.88, "onset_above_band_gap_eV": 0.09, "onset_of_direct_absorption_at_10_per_μm_eV": 7.06, "direct_absorption_at_589_nm_per_μm": 0, "efficiency_of_an_ideal_solar_cell_0.5_μm_thick_by_direct_absorption_percent": 0.0}, "ground_state": {"method": "r²SCAN", "program": "dft", "energy_above_hull_meV_per_atom": 0, "magnetic_order": "none"}, "notes_on_the_results": {"notes": ["Every transition is moved up by 0.79 eV, which makes the least direct gap 6.88 eV, as in HSE06. The band gap in HSE06 is 6.79 eV, and without phonons nothing is absorbed between the two.", "The transition across r²SCAN's least direct gap, at X, is allowed: its Kane energy 2|p|²/m is 1.61 eV, as a mean over polarisations. That is summed over the 2 transitions within about 0.03 eV of the lowest.", "Up to 14 eV, the mean ε₂, smoothed by 0.1 eV, has 5 peaks, of which the lowest in energy and the most prominent are 2.8 at 8.9 eV, 3.5 at 10.3 eV, 3.2 at 11.1 eV and 2.9 at 12.6 eV.", "Spin–orbit coupling, which is left out, narrows the least direct gap by 0.16 eV, and may move the onsets by as much."]}, "run_times": {"this_property": ["HSE06 single point (6 atoms, 4×4×4 k-mesh): 3 s on 16 vCPUs (AMD EPYC).", "r²SCAN single point with independent-particle optics, 2 runs (6 atoms, 6×6×6 k-mesh): 5 s (1 k-point for the optics, 15 empty bands) and 25 s (24 empty bands, k·p interpolation between the k-points) on 4 vCPUs (Intel Xeon).", "Together these used 2.8 vCPU-minutes."]}}